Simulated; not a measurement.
{"formula": "Ni3Ge", "space_group": "P6_3/mmc", "property": "plasma frequency and Fermi velocity", "method": {"name": "r²SCAN", "program": "The DFT code and BoltzTraP2 26.3.1", "known_error": "In our tests on 28 metals, its plasma frequencies missed the measured ones by 13% in the median and were mostly too high, most of all in the magnets Fe and FeSn, at 1.7 and 2.6 times the measured."}, "notes": ["BoltzTraP2 interpolated the bands from 189 irreducible k-points. The sums over the Fermi surface are at 300 K, without spin–orbit coupling. The plasma frequency is Drude's, unscreened. All electrons are taken to have one mean free path λ, which isn't calculated. Correlations that make electrons heavier are left out."], "values": {"plasma_frequency_eV": 4.19, "rms_fermi_velocity_1e5_m_per_s": 3.88, "resistivity_times_mean_free_path_1e-16_ohm_m2": 11.7, "lowest_plasma_frequency_eV": 3.24, "highest_plasma_frequency_eV": 5.64, "resistivity_times_mean_free_path_along_best_axis_1e-16_ohm_m2": 6.2, "resistivity_times_mean_free_path_along_worst_axis_1e-16_ohm_m2": 20.9}, "structure": {"cell": {"a": 5.022, "c": 4.04}, "sites": [["Ni", "6h", 0.8339, 0.6678, 0.25], ["Ge", "2c", "1/3", "2/3", 0.25]], "relaxed_in": "r²SCAN", "starting_structure": "a calculated one from the Open Quantum Materials Database"}, "ground_state": {"method": "r²SCAN", "program": "dft", "energy_above_hull_meV_per_atom": 34, "magnetic_order": "none"}, "notes_on_the_results": {"notes": ["The plasma frequency is 3.24 eV in the ab plane and 5.64 along c, with a root mean square of 4.19. On their own k-mesh, these sums have 0.49 states per eV and atom at the Fermi level.", "The resistivity times λ is 20.9 × 10⁻¹⁶ Ω m² in the ab plane and 6.20 along c, with a harmonic mean of 11.7.", "The remaining notes are on the crystal's structure and ground state.", "The crystal lies 34 meV per atom above another structure of this formula, one from the Materials Project in space group Pm-3m."]}, "run_times": {"this_property": ["r²SCAN single point with band energies, 2 runs (8 atoms, 640 k-points): 14 s (bands at 189 k-points) and 16 s (bands at 84 k-points) on 4 vCPUs (AMD EPYC).", "r²SCAN single point with band energies (8 atoms, 640 k-points, bands at 320 k-points): 9 s on 16 vCPUs (AMD EPYC).", "BoltzTraP2, band interpolation and Boltzmann transport, 2 runs (8 atoms, 8 bands): 8 s (189 irreducible k-points) and 9 s (84 irreducible k-points) on 4 vCPUs (AMD EPYC).", "Together these used 5.5 vCPU-minutes."]}}